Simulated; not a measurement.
{"formula": "ZnVF5", "space_group": "P2_1/c", "property": "band gap", "method": {"name": "HSE06, without phonons or spin–orbit coupling", "program": "dft", "known_error": "In our tests on 44 magnetic insulators of 3d metals, HSE06 missed the measured gap, mostly an edge of absorption, by 0.7 eV on average, and was usually too wide."}, "notes": ["Excitations within a partly filled d shell can absorb light far below this gap.", "Coordinates of k are in the reciprocal axes of the conventional cell.", "The remaining notes are on the crystal's structure and ground state.", "r²SCAN+U can choose the wrong magnetic order, or give one to a crystal that really has none."], "caution": "The crystal's structure or ground state is in some doubt; see the notes after the results.", "values": {"band_gap_eV": 3.61, "gap_type": "direct", "valence_top_at": "zone-boundary point k = (0.5, 0, 0)", "conduction_bottom_at": "zone-boundary point k = (0.5, 0, 0)", "least_direct_gap_eV": 3.61, "sizes_of_the_largest_moments_within_atomic_spheres_μB": {"V": 1.51}}, "structure": {"cell": {"a": 5.02, "b": 9.695, "c": 7.467, "beta": 109.71}, "sites": [["Zn", "4e", 0.0292, 0.0125, 0.2351], ["V", "4e", 0.3937, 0.2425, 0.6231], ["F", "4e", 0.0824, 0.1186, 0.598], ["F", "4e", 0.1489, 0.1078, 1.0066], ["F", "4e", 0.2791, 0.6441, 0.3371], ["F", "4e", 0.3702, 0.5939, 0.7614], ["F", "4e", 0.35, 0.1749, 0.3604]], "relaxed_in": "r²SCAN+U (U = 1 eV on V)", "starting_structure": "a calculated one from the Materials Project"}, "ground_state": {"method": "r²SCAN+U", "program": "dft", "energy_above_hull_meV_per_atom": 43, "band_gap_eV": 1.82, "magnetic_order": "ferromagnetic", "kind_of_order_is_decided_in_this_method": false}, "notes_on_the_results": {"notes": ["Both edges belong to the majority spin.", "The remaining notes are on the crystal's structure and ground state.", "Another structure of this formula, one from the Materials Project in space group C2/c, lies 7 meV per atom below the crystal.", "The magnetic order is undecided, since the lowest states are too close to rank with confidence.", "The gap depends on the order: in r²SCAN+U and on the same k-points, another state, with opposed spins and no net moment, has a gap that is 0.07 eV wider."]}, "run_times": {"this_property": ["HSE06 single point with band energies (28 atoms, 24 k-points, bands at 5 k-points, spin-polarised): 2.8 min on 16 vCPUs (Intel Xeon)."]}}